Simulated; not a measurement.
{"formula": "BaSn(AsO4)2", "space_group": "P-3", "property": "elastic stiffness", "method": {"name": "r²SCAN, from the stresses under strains of about 1% with the atoms relaxed, at 0 K", "program": "dft", "known_error": "In our tests of r²SCAN on semiconductors and insulators without moments, the bulk modulus was typically 6% from the measured one (167 crystals), and the shear modulus 4%, mostly too high (57)."}, "notes": ["The constants are the independent ones, in Voigt's notation, with x along a and y in the plane of a and b.", "The first three moduli are a polycrystal's, as Hill's means of Reuss's and Voigt's bounds, and they give the sound speeds and the Debye temperature. The hydrostatic bulk modulus is a single crystal's, in the limit of zero pressure. The minimum conductivity is Cahill's estimate of what vibrations alone would carry in the same solid fully disordered, at high temperature, and isn't the crystal's.", "An elastically stable crystal can still have unstable vibrations.", "The values leave out spin–orbit coupling.", "The remaining notes are on the crystal's structure and ground state.", "The gap in r²SCAN is typically 20 to 30% too narrow, by our tests."], "caution": "The crystal's structure or ground state is in some doubt; see the notes after the results.", "structure": {"cell": {"a": 5.073, "c": 7.927}, "sites": [["Ba", "1a", 0, 0, 0], ["Sn", "1b", 0, 0, 0.5], ["As", "2d", "1/3", "2/3", 0.274], ["O", "2d", "1/3", "2/3", 0.0647], ["O", "6g", 0.0359, 0.3307, 0.3392]], "relaxed_in": "r²SCAN", "starting_structure": "a calculated one from the Alexandria database"}, "values": {"bulk_modulus_GPa": 47.2, "shear_modulus_GPa": 32.3, "young_modulus_GPa": 78.9, "poisson_ratio": 0.22, "elastically_stable": true, "elastic_constants_GPa": {"C11": 96.0, "C12": 19.9, "C13": 31.7, "C33": 68.6, "C44": 34.6, "C14": 4.3, "C15": 0.2}, "density_g_per_cm3": 5.02, "hydrostatic_bulk_modulus_GPa": 47.0, "bulk_modulus_bounds_GPa": [47.0, 47.5], "shear_modulus_bounds_GPa": [31.3, 33.3], "universal_anisotropy_index": 0.33, "bulk_over_shear_modulus": 1.46, "young_moduli_along_x_y_z_GPa": [80.4, 80.4, 51.3], "linear_compressibilities_along_x_y_z_per_TPa": [6.21, 6.21, 8.84], "longitudinal_sound_speed_km_per_s": 4.24, "transverse_sound_speed_km_per_s": 2.54, "mean_sound_speed_km_per_s": 2.81, "debye_temperature_K": 341, "minimum_lattice_thermal_conductivity_W_per_m_K": 0.86}, "ground_state": {"method": "r²SCAN", "program": "dft", "energy_above_hull_meV_per_atom": 14, "magnetic_order": "none"}, "notes_on_the_results": {"notes": ["The remaining notes are on the crystal's structure and ground state.", "The crystal lies 14 meV per atom above another structure of this formula, one from OQMD in space group C2/m."]}, "run_times": {"this_property": ["r²SCAN relaxation in a fixed cell for the elastic constants, 5 runs (12 atoms, 150 k-points): from 9 s (2 steps) to 21 s (6 steps) on 16 vCPUs (AMD EPYC), summing to 90 s."]}}